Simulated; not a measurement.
{"material": "amorphous SiO₂/largely crystalline HfO₂ with an oxide layer of 75% Al and 25% Y", "family": "dipole layers between amorphous silica and largely crystalline hafnia", "design": {"dopant": "Al", "codopant": "Y", "share": 25}, "added_cations_1e14_per_cm2": {"Al": 5.44, "Y": 1.81}, "method": "Learned potentials made this structure. NEP89 quenched the two films, and PET-MAD relaxed them, and then, with every mass set to 25 u, melted the middle of the stack at 5000 K, held it at 3200 K for 4.5 ps, cooled it to 1400 K in 9 ps and then to 100 K, and relaxed it. r²SCAN at 500 eV (PAW, Γ point, dipole correction) then relaxed it for up to 12 steps, towards 0.12 eV/Å. Atoms tagged 0 stayed where the potentials put them, and those tagged 2 moved as one body. The undoped stacks' and crystalline oxides' values were calculated beforehand in the DFT code, with the same PAW files. A threshold shift is the vacuum step of a blank, which is the same stack with a layer of HfO₂, less this stack's.", "check_against_measurements": "This method missed its check: for six elements, differences between mean shifts were 0.32 V off, where 0.25 was allowed and predicting no change gives 0.44. That supports a large change's direction, and not its size. The other quantities are unchecked. Measured with Al alone, in other stacks: +40 mV for each 10¹⁴/cm² (Suarez-Segovia et al., IEEE Electron Device Letters), and +0.12 V for 0.56 nm of its oxide (Zheng et al., IEEE Transactions on Electron Devices, 2022). Measured with Y alone, in other stacks: −0.14 V for 0.1 nm of its oxide, and −0.22 V for 0.7 nm (Zheng et al., IEEE Transactions on Electron Devices, 2022).", "limits": "There is no silicon channel, gate metal or fixed charge, and the layer was put at the interface by hand. The potentials have no explicit long-range electrostatics. PET-MAD's energies favour large dipoles more than r²SCAN's do, so it probably exaggerates differences between layers. The slab's free faces can set its gap. The melt's height is fixed by an assumed volume for each oxide, which the added thickness mostly repeats.", "note": "This is one small glass. Its step scatters from glass to glass by 0.6 to 1.2 V, depending on the layer, so only the mean of many is a prediction. A state's shares are as the DFT code divides it among the atoms, and another division would give other shares.", "zero_of_the_shifts": "The blank only adds HfO₂ to HfO₂, which should shift nothing, yet its vacuum step lies 0.26 ± 0.05 V from that of the stack with no layer, for an unknown cause. So the zero of these shifts is unsure by about that much, and those from the blank were mostly more negative than the measured ones. This layer's mean shift is negative from the blank and positive from the stack with no layer, so the calculation doesn't show which way it moves a threshold.", "threshold_shift_of_all_cells_V": {"mean": -0.074, "standard_error": 0.081, "cells": 128, "mean_from_the_stack_with_no_layer": 0.19}, "r2SCAN": {"vacuum_step_hafnia_less_silica_eV": -2.693, "slab_gap_eV": 3.171, "highest_filled_state_shares": {"Si": 0.04, "O": 0.95, "Hf": 0.0, "Al": 0.01, "Y": 0.0}, "lowest_empty_state_shares": {"Si": 0.0, "O": 0.41, "Hf": 0.58, "Al": 0.0, "Y": 0.01}, "threshold_shift_V": 0.718, "largest_force_left_eV_per_angstrom": 0.226, "dopants": {"Al": {"effective_coordination_number": 4.1, "oxygen_bond_angstrom": 1.801, "share_of_its_oxygens_on_Si": 0.62, "share_of_its_oxygens_on_Hf": 0.43}, "Y": {"effective_coordination_number": 5.55, "oxygen_bond_angstrom": 2.322, "share_of_its_oxygens_on_Si": 0.09, "share_of_its_oxygens_on_Hf": 1.0}}, "Si_O_Si_bridges": 39, "oxygens_on_one_Si": 18, "O_O_bonds": 0}, "structure_from_the_learned_potentials": {"cell_angstrom": [10.5, 10.5, 29.0], "elements": "Si Si O O O Si O Si Si O O Si O O Si O O O O O O Si O O Si Si Si Si O O O Si O O O O Si O Si O O O O O Si O O O Si O O Si O Si O O Si O O O Si O Si O O O O O Si O Si O O O O Hf O Hf O Hf O O Hf O Hf Hf O O Hf O O O Hf O Hf O Hf O O O Hf O Hf O Hf Hf O Hf O O O O O O O O O O O O Hf O O O O Hf Hf O O Hf O O O Hf Hf Hf O Hf O O Hf O O O O Al O Y O O O O O O Al O Al O Al O Al Al O Y", "tags": "01101100010001111011011010111101100111011111110010010011101000001100010021211111222212222112121221111122111221211121212122121212122221222111221111111111111111111111", "positions_angstrom": [[5.265, 9.789, 6.417], [7.32, 5.932, 9.366], [4.353, 5.725, 11.072], [4.364, 3.748, 6.822], [0.744, 3.566, 14.352], [2.234, 3.082, 13.7], [2.082, 4.79, 7.472], [4.171, 7.804, 8.43], [0.012, 1.104, 7.144], [4.213, 10.466, 12.485], [4.382, 6.175, 8.15], [0.307, 8.926, 6.152], [2.952, 1.602, 7.627], [2.935, 8.64, 14.051], [10.367, 7.058, 14.196], [9.268, 0.492, 14.591], [6.296, 7.2, 9.666], [5.263, 8.869, 7.794], [9.446, 4.486, 16.455], [0.286, 8.356, 13.338], [6.665, 4.502, 8.943], [6.754, 8.496, 10.607], [1.776, 2.926, 9.346], [0.81, 10.486, 6.256], [1.818, 8.593, 12.886], [8.231, 9.89, 6.389], [3.105, 6.643, 10.716], [9.053, 5.29, 12.057], [6.355, 2.985, 11.204], [4.64, 6.795, 13.474], [0.596, 0.721, 8.642], [8.091, 0.661, 13.47], [2.866, 2.396, 15.045], [3.448, 6.298, 5.781], [4.139, 8.991, 5.491], [8.319, 8.879, 10.152], [2.863, 0.568, 11.809], [7.76, 1.788, 9.444], [2.056, 1.378, 8.96], [1.748, 9.881, 11.96], [10.079, 7.209, 9.661], [6.309, 7.895, 12.095], [6.18, 9.984, 10.462], [7.171, 2.094, 13.69], [0.308, 5.809, 9.868], [2.286, 1.914, 12.556], [1.498, 8.148, 5.361], [10.365, 4.466, 8.949], [0.391, 3.735, 15.91], [6.758, 9.815, 5.731], [2.825, 8.132, 7.572], [6.597, 2.914, 9.585], [8.307, 6.558, 8.242], [2.994, 7.885, 5.964], [3.695, 7.985, 9.974], [2.896, 0.755, 10.19], [7.034, 3.385, 12.629], [8.932, 0.849, 6.781], [9.187, 6.194, 13.427], [9.318, 9.075, 5.463], [3.603, 5.219, 7.042], [0.397, 2.699, 7.034], [4.455, 2.186, 7.428], [5.073, 0.924, 6.592], [7.896, 5.781, 10.949], [1.935, 5.957, 9.863], [5.297, 2.321, 8.828], [10.45, 8.149, 7.571], [1.056, 3.74, 8.142], [10.498, 5.305, 11.394], [9.045, 8.014, 8.4], [8.076, 9.159, 7.822], [1.848, 5.606, 23.579], [5.472, 1.525, 19.496], [8.844, 5.606, 23.576], [7.064, 0.123, 19.49], [5.291, 9.553, 19.952], [5.106, 2.986, 18.189], [6.623, 9.988, 17.572], [8.756, 2.918, 17.846], [8.837, 2.797, 23.635], [1.842, 0.356, 23.585], [0.095, 1.648, 23.213], [0.099, 0.394, 21.629], [8.356, 6.199, 16.386], [8.85, 9.485, 22.116], [8.848, 0.357, 23.587], [0.094, 3.12, 21.827], [3.596, 6.896, 23.211], [5.261, 2.03, 16.486], [7.617, 6.823, 18.083], [5.345, 8.046, 23.638], [6.989, 5.53, 19.473], [5.341, 0.356, 23.572], [3.742, 5.736, 19.545], [7.103, 0.389, 21.629], [1.846, 4.234, 22.108], [3.256, 1.791, 18.162], [2.018, 4.64, 20.011], [3.701, 5.728, 15.426], [6.519, 0.604, 15.874], [5.384, 6.858, 19.427], [8.841, 4.231, 22.109], [7.082, 5.642, 21.629], [10.277, 0.77, 19.526], [3.672, 0.318, 19.47], [6.981, 3.989, 18.076], [5.339, 4.236, 22.112], [1.848, 2.798, 23.636], [0.034, 2.783, 18.974], [1.846, 8.048, 23.637], [8.837, 4.675, 19.879], [3.484, 9.664, 17.817], [8.348, 1.666, 19.387], [7.1, 8.366, 21.826], [1.48, 10.37, 16.009], [5.341, 5.604, 23.59], [8.851, 9.764, 20.027], [3.584, 0.387, 21.624], [0.004, 2.271, 16.466], [5.346, 9.477, 22.108], [5.338, 2.796, 23.636], [1.685, 10.061, 19.773], [3.597, 8.362, 21.818], [6.777, 5.562, 15.572], [3.591, 1.647, 23.205], [3.203, 0.9, 16.232], [3.593, 3.11, 21.81], [5.283, 4.356, 19.999], [7.095, 6.895, 23.213], [0.099, 8.366, 21.816], [0.1, 5.643, 21.624], [7.088, 3.116, 21.817], [0.254, 5.047, 19.28], [0.098, 6.9, 23.207], [1.847, 9.484, 22.11], [3.6, 5.639, 21.627], [4.943, 9.059, 13.717], [3.925, 4.575, 17.887], [2.365, 7.154, 12.15], [7.091, 1.65, 23.207], [8.851, 8.046, 23.639], [9.615, 7.497, 15.583], [10.184, 10.387, 17.739], [4.635, 10.373, 15.311], [5.328, 6.286, 15.033], [2.977, 6.92, 17.964], [1.319, 8.72, 17.813], [1.363, 4.546, 16.946], [8.461, 0.522, 11.95], [0.28, 6.798, 18.507], [1.254, 6.314, 14.561], [6.248, 4.742, 13.06], [2.895, 4.429, 13.184], [7.778, 0.27, 10.355], [6.901, 10.127, 14.068], [2.818, 5.484, 16.852], [5.519, 7.949, 15.599], [2.871, 6.07, 13.775], [7.99, 1.645, 16.666], [5.654, 6.139, 12.136], [10.323, 0.57, 16.01], [8.604, 3.799, 12.457], [5.214, 8.274, 17.712]]}, "structure_after_r2SCAN": {"cell_angstrom": [10.5, 10.5, 29.0], "elements": "Si Si O O O Si O Si Si O O Si O O Si O O O O O O Si O O Si Si Si Si O O O Si O O O O Si O Si O O O O O Si O O O Si O O Si O Si O O Si O O O Si O Si O O O O O Si O Si O O O O Hf O Hf O Hf O O Hf O Hf Hf O O Hf O O O Hf O Hf O Hf O O O Hf O Hf O Hf Hf O Hf O O O O O O O O O O O O Hf O O O O Hf Hf O O Hf O O O Hf Hf Hf O Hf O O Hf O O O O Al O Y O O O O O O Al O Al O Al O Al Al O Y", "tags": "01101100010001111011011010111101100111011111110010010011101000001100010021211111222212222112121221111122111221211121212122121212122221222111221111111111111111111111", "positions_angstrom": [[5.265, 9.789, 6.417], [7.306, 5.935, 9.359], [4.285, 5.632, 10.996], [4.364, 3.748, 6.822], [0.327, 3.592, 14.213], [1.827, 3.053, 13.585], [2.082, 4.79, 7.472], [4.171, 7.804, 8.43], [0.012, 1.104, 7.144], [3.967, 10.49, 12.528], [4.382, 6.175, 8.15], [0.307, 8.926, 6.152], [2.952, 1.602, 7.627], [2.74, 8.514, 13.964], [10.322, 7.014, 14.242], [8.856, 0.37, 14.505], [6.261, 7.183, 9.653], [5.263, 8.869, 7.794], [9.082, 4.448, 16.52], [0.182, 8.196, 13.231], [6.665, 4.502, 8.943], [6.691, 8.504, 10.579], [1.775, 2.926, 9.348], [0.81, 10.486, 6.256], [1.682, 8.504, 12.752], [8.231, 9.89, 6.389], [3.053, 6.578, 10.647], [8.97, 5.268, 12.106], [6.246, 3.097, 11.19], [4.504, 6.748, 13.326], [0.596, 0.721, 8.642], [7.742, 0.65, 13.383], [2.365, 2.294, 14.924], [3.448, 6.298, 5.781], [4.139, 8.991, 5.491], [8.25, 8.904, 10.164], [2.648, 0.548, 11.784], [7.726, 1.822, 9.466], [2.056, 1.378, 8.96], [1.571, 9.812, 11.865], [10.036, 7.216, 9.689], [6.206, 7.888, 12.051], [6.076, 9.973, 10.411], [6.876, 2.104, 13.654], [0.246, 5.8, 9.871], [1.928, 1.884, 12.439], [1.498, 8.148, 5.361], [10.365, 4.466, 8.949], [-0.053, 3.629, 15.787], [6.758, 9.815, 5.731], [2.825, 8.132, 7.572], [6.564, 2.941, 9.586], [8.307, 6.558, 8.242], [2.994, 7.885, 5.964], [3.67, 7.944, 9.978], [2.854, 0.724, 10.186], [6.858, 3.428, 12.651], [8.932, 0.849, 6.781], [9.175, 6.107, 13.515], [9.318, 9.075, 5.463], [3.603, 5.219, 7.042], [0.397, 2.699, 7.034], [4.455, 2.186, 7.428], [5.073, 0.924, 6.592], [7.791, 5.781, 11.006], [1.867, 5.923, 9.816], [5.297, 2.321, 8.828], [10.45, 8.149, 7.571], [1.056, 3.74, 8.142], [10.386, 5.27, 11.386], [9.045, 8.014, 8.4], [8.076, 9.159, 7.822], [1.235, 5.583, 23.349], [4.872, 1.485, 19.29], [8.231, 5.583, 23.346], [6.464, 0.101, 19.282], [4.711, 9.507, 19.74], [4.48, 2.956, 17.986], [6.138, 9.975, 17.375], [8.114, 2.927, 17.726], [8.224, 2.774, 23.405], [1.23, 0.332, 23.355], [-0.518, 1.624, 22.983], [-0.514, 0.371, 21.399], [8.317, 6.407, 16.553], [8.237, 9.462, 21.886], [8.236, 0.334, 23.357], [-0.519, 3.097, 21.597], [2.983, 6.873, 22.981], [4.723, 2.008, 16.28], [7.127, 6.916, 18.031], [4.732, 8.023, 23.408], [6.398, 5.523, 19.242], [4.728, 0.332, 23.342], [3.13, 5.707, 19.257], [6.49, 0.366, 21.399], [1.234, 4.21, 21.878], [2.68, 1.701, 17.938], [1.406, 4.632, 19.775], [3.656, 5.651, 15.313], [6.038, 0.633, 15.696], [4.771, 6.807, 19.08], [8.228, 4.208, 21.879], [6.469, 5.619, 21.399], [9.706, 0.648, 19.295], [3.08, 0.232, 19.251], [6.338, 3.954, 17.887], [4.726, 4.213, 21.882], [1.235, 2.775, 23.406], [-0.512, 2.669, 18.752], [1.233, 8.025, 23.407], [8.279, 4.592, 19.566], [2.928, 9.574, 17.612], [7.792, 1.609, 19.209], [6.487, 8.343, 21.596], [1.021, 10.246, 15.794], [4.728, 5.581, 23.36], [8.25, 9.707, 19.801], [2.971, 0.364, 21.394], [-0.473, 2.173, 16.258], [4.734, 9.454, 21.878], [4.725, 2.773, 23.406], [1.104, 9.985, 19.591], [2.984, 8.339, 21.588], [6.844, 5.717, 15.561], [2.978, 1.624, 22.975], [2.748, 0.767, 16.059], [2.98, 3.087, 21.58], [4.653, 4.338, 19.784], [6.482, 6.872, 22.983], [-0.514, 8.343, 21.586], [-0.513, 5.62, 21.394], [6.475, 3.093, 21.587], [-0.274, 4.805, 18.835], [-0.514, 6.877, 22.977], [1.234, 9.461, 21.88], [2.987, 5.616, 21.397], [4.744, 8.952, 13.617], [3.338, 4.546, 17.638], [2.258, 7.061, 12.065], [6.478, 1.626, 22.977], [8.238, 8.023, 23.409], [9.642, 7.628, 15.6], [9.663, 10.252, 17.515], [4.248, 10.186, 15.295], [5.333, 6.134, 14.839], [2.31, 6.852, 17.668], [0.752, 8.57, 17.418], [0.962, 4.421, 16.784], [8.238, 0.572, 11.906], [-0.543, 6.605, 18.064], [1.24, 6.3, 14.732], [6.073, 4.792, 13.142], [2.577, 4.386, 13.149], [7.668, 0.267, 10.293], [6.507, 10.153, 13.916], [2.325, 5.505, 16.425], [5.361, 7.868, 15.373], [2.81, 6.034, 13.675], [7.469, 1.669, 16.499], [5.588, 6.134, 12.017], [9.9, 0.48, 15.866], [8.437, 3.812, 12.54], [4.732, 8.256, 17.384]]}, "run_times": ["melt and quench of 2 cells with the learned potential PET-MAD, 64 runs (164 atoms): 2,008 to 5,995 s each on 4 vCPUs (AMD EPYC, Intel Xeon).", "r²SCAN relaxation, 128 runs (164 atoms): 88 to 833 s each on 16 vCPUs (AMD EPYC, Intel Xeon).", "HSE06 single point, 4 runs (164 atoms): 411 to 614 s each on 16 vCPUs (AMD EPYC)."]}